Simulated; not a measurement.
{"material": "Ag on GaN(10-10)", "family": "contacts to nitride semiconductors", "design": {"semiconductor": "GaN", "face": "(10-10)", "contact": "Ag"}, "name": "Ag on GaN(10-10)", "semiconductor": "GaN", "semiconductor_face": "(10-10)", "contact": "Ag", "contact_structure": "fcc", "contact_space_group": "Fm-3m", "spin": "none, so any magnetic order is left out", "terminating_element": null, "segregated_element": null, "method": "Periodic cells of alternating semiconductor and contact, each with two interfaces and its own orientation of the contact, which takes the strain. The learned potential PET-MAD chose each cell's endings and arrangement. Our DFT code then relaxed all but the semiconductor's middle in r²SCAN (PAW, 480 eV). A barrier joins r²SCAN's Fermi level to the bulk's HSE06 band edges through the electrostatic potential in that middle, with spin–orbit coupling in the valence edge. It and the interface energy are means of the cell's two interfaces. The interface energy is against the bulk semiconductor and the strained contact, whose strain energy is the learned potential's, at the chemical potentials given, which are in the middle of any range that is left free, and against the pure element for any added atoms. That with no reservoir has each cell at the potentials that favour it least, of those that the two crystals allow. A relaxation has settled once its forces are under 0.12 eV/Å and the next step promises under 0.03 eV, or once they are under 0.35 eV/Å and two steps have gained under 0.03 eV.", "check_against_measurements": {"summary": "This method failed its comparison with measurements on such contacts. Against published electron barriers of 13 contacts on GaN and AlN, it was 1.16 eV off (root mean square), though studies of n-type and p-type layers differ by more than that among themselves. Within one study, the difference between two contacts was 1.00 eV off, which is worse than the 0.42 eV of predicting none. AlGaN₂, BN, most compounds and interface energies are unchecked. That comparison came before the search was made to favour stoichiometric faces, and a rerun of most of its cases was still worse than predicting none. The calculated gaps of GaN and AlN are 3.15 and 5.61 eV, against a measured 3.43 (Liu et al., MRS Proceedings) and 6.02 (Physical Review B 82, 075208, 2010). So these values are this method's, and aren't known to be a real contact's.", "properties": {}}, "notes": ["every interface is clean and at 0 K; the search lets the outer 3 to 4 Å of each crystal mix, which for a reactive metal can take up most or all of the contact, as that may be only 11 Å thick", "the search is short and can miss the lowest arrangement, and the barriers have no image lowering or band bending", "the k-mesh is shifted to leave out the zone's centre, so states at a band's very edge aren't sampled; a negative barrier means that the Fermi level lies in the band, and its size is rough", "VASP supplied the band edges' small steps from the k-mesh to the true extrema, and the spin–orbit shift", "in choosing the cells, any more or less N than a stoichiometric face has was priced at whichever end of the semiconductor's range of chemical potentials favours it least"], "caution": "Some of these results are doubtful; see the notes after them.", "electron_barrier_eV": 1.26, "hole_barrier_eV": 1.89, "hse06_band_gap_eV": 3.15, "interface_energy_J_per_m2": 1.81, "interface_energy_with_no_reservoir_J_per_m2": 1.81, "values_are": "means over the cells", "cells_without_a_result": 0, "barrier_standard_error_eV": 0.16, "barrier_standard_error_is": "from the 0.27 eV by which such a contact's cells usually scatter", "chemical_potentials_against_the_elements_eV": {"Ga": -0.65, "N": -0.65, "Ag": 0.0}, "cells": [{"contact_face": "(311)", "contact_strains_percent": [-1.8, -3.5], "area_angstrom2": 66.2, "formula": "Ag50Ga64N64", "electron_barrier_eV": 1.26, "hole_barrier_eV": 1.89, "interface_energy_J_per_m2": 1.94, "k_mesh": [4, 4, 1], "largest_force_eV_per_angstrom": 0.083, "relaxation_settled": true, "thickest_mixed_layer_angstrom": 0.0, "contact_atoms": 50, "contact_atoms_over_3.6_angstrom_from_the_semiconductors": 33, "structure_from_the_learned_potential": {"lattice_angstrom": [[-6.377, 0.0, 0.0], [-3.188, -10.388, 0.0], [-0.488, 4.242, 35.686]], "species": ["Ag", "Ag", "Ag", "Ag", "Ag", "Ag", "Ag", "Ag", "Ag", "Ag", "Ag", "Ag", "Ag", "Ag", "Ag", "Ga", "N", "N", "Ga", "N", "N", "Ga", "Ga", "Ga", "N", "Ga", "N", "Ga", "N", "N", "Ga", "Ga", "N", "Ga", "N", "Ga", "N", "Ga", "N", "N", "N", "N", "N", "Ga", "Ga", "Ga", "Ga", "Ga", "N", "Ga", "N", "Ga", "N", "Ga", "N", "Ga", "N", "Ga", "N", "Ga", "N", "Ga", "N", "Ga", "N", "Ga", "N", "Ga", "N", "Ga", "N", "Ga", "N", "Ga", "N", "Ga", "N", "Ga", "N", "Ga", "N", "Ga", "N", "Ga", "N", "Ga", "N", "Ga", "N", "Ga", "N", "Ga", "N", "Ga", "N", "Ga", "N", "Ga", "N", "Ga", "N", "Ga", "N", "Ga", "N", "Ga", "N", "Ga", "N", "Ga", "N", "Ga", "Ga", "Ga", "Ga", "N", "N", "N", "N", "N", "N", "Ga", "Ga", "N", "Ga", "N", "Ga", "Ga", "N", "N", "N", "Ga", "Ga", "N", "Ga", "Ga", "Ga", "N", "N", "Ga", "N", "N", "Ga", "Ag", "Ag", "Ag", "Ag", "Ag", "Ag", "Ag", "Ag", "Ag", "Ag", "Ag", "Ag", "Ag", "Ag", "Ag", "Ag", "Ag", "Ag", "Ag", "Ag", "Ag", "Ag", "Ag", "Ag", "Ag", "Ag", "Ag", "Ag", "Ag", "Ag", "Ag", "Ag", "Ag", "Ag", "Ag"], "cartesian_positions_angstrom": [[-4.858, -5.469, -14.672], [-2.319, -1.32, -14.644], [-6.81, -3.359, -14.654], [-7.43, -9.617, -14.616], [-2.991, -7.569, -14.596], [-6.775, -7.143, -13.426], [-4.25, -3.021, -13.37], [-2.34, -5.081, -13.289], [-6.134, -0.857, -13.281], [-4.852, -9.273, -13.223], [-3.59, -0.568, -12.193], [-6.157, -4.662, -12.219], [-4.268, -6.759, -12.17], [-1.65, -2.625, -12.144], [-8.548, -8.705, -11.985], [-7.972, -5.298, -10.165], [-8.002, -7.21, -10.144], [-4.76, -1.948, -10.079], [-1.61, -0.05, -10.026], [-1.589, -1.931, -10.041], [-4.779, -7.134, -10.008], [-4.81, -0.085, -9.924], [-4.785, -5.25, -9.929], [-6.405, -7.784, -9.25], [-3.152, -4.554, -9.238], [-6.354, -2.59, -9.245], [-6.414, -4.549, -9.21], [-3.19, -2.596, -9.223], [-3.223, -9.73, -9.188], [-6.379, -9.731, -9.18], [-3.185, -7.776, -9.181], [-3.172, -5.202, -7.342], [-6.387, -7.16, -7.366], [-6.391, -5.212, -7.332], [-6.374, -1.97, -7.358], [-3.183, -0.02, -7.314], [-3.183, -1.97, -7.347], [-6.392, -0.025, -7.311], [-3.184, -7.152, -7.332], [-4.781, -4.559, -6.456], [-7.976, -9.752, -6.438], [-1.594, -4.553, -6.432], [-4.786, -9.744, -6.425], [-4.791, -7.785, -6.44], [-4.78, -2.599, -6.441], [-1.589, -2.599, -6.438], [-7.967, -7.794, -6.431], [-1.594, -5.197, -4.586], [-7.97, -7.151, -4.595], [-4.782, -5.194, -4.596], [-4.785, -7.149, -4.6], [-7.971, -10.393, -4.587], [-4.783, -1.959, -4.599], [-4.783, -10.391, -4.582], [-1.593, -1.956, -4.597], [-3.188, -7.789, -3.682], [-3.188, -9.746, -3.682], [-6.377, -7.789, -3.682], [-6.377, -9.746, -3.682], [-6.377, -2.595, -3.682], [-6.377, -4.552, -3.682], [-3.188, -2.595, -3.682], [-3.188, -4.552, -3.682], [-6.377, -5.192, -1.841], [-6.377, -7.148, -1.841], [-3.188, -5.192, -1.841], [-3.188, -7.148, -1.841], [-6.377, -10.386, -1.841], [-3.188, -1.955, -1.841], [-3.188, -10.386, -1.841], [-6.377, -1.955, -1.841], [-7.971, -7.789, -0.92], [-7.971, -9.746, -0.92], [-4.783, -7.789, -0.92], [-4.783, -9.746, -0.92], [-4.783, -2.595, -0.92], [-4.783, -4.552, -0.92], [-1.594, -2.595, -0.92], [-1.594, -4.552, -0.92], [-4.783, -5.192, 0.92], [-4.783, -7.148, 0.92], [-1.594, -5.192, 0.92], [-7.971, -7.148, 0.92], [-4.783, -10.386, 0.92], [-1.594, -1.955, 0.92], [-7.971, -10.386, 0.92], [-4.783, -1.955, 0.92], [-6.377, -7.789, 1.841], [-6.377, -9.746, 1.841], [-3.188, -7.789, 1.841], [-3.188, -9.746, 1.841], [-3.188, -2.595, 1.841], [-3.188, -4.552, 1.841], [-6.377, -2.595, 1.841], [-6.377, -4.552, 1.841], [-3.188, -5.192, 3.682], [-3.188, -7.148, 3.682], [-6.377, -5.192, 3.682], [-6.377, -7.148, 3.682], [-3.188, -10.386, 3.682], [-6.377, -1.955, 3.682], [-6.377, -10.386, 3.682], [-3.188, -1.955, 3.682], [-4.782, -7.791, 4.584], [-4.782, -9.745, 4.598], [-7.971, -7.793, 4.588], [-7.971, -9.748, 4.598], [-1.594, -2.597, 4.586], [-1.593, -4.552, 4.594], [-4.781, -2.595, 4.595], [-4.785, -4.55, 4.599], [-7.966, -5.192, 6.431], [-4.789, -5.182, 6.44], [-4.781, 0.006, 6.44], [-1.591, 0.006, 6.44], [-4.784, -7.141, 6.428], [-1.592, -1.949, 6.432], [-7.974, -7.149, 6.438], [-4.779, -1.954, 6.453], [-3.182, -4.547, 7.331], [-6.374, -9.752, 7.352], [-6.37, -7.8, 7.32], [-3.2, -7.804, 7.318], [-3.185, -9.751, 7.356], [-6.387, -2.607, 7.328], [-6.386, -4.555, 7.364], [-3.171, -2.595, 7.339], [-3.188, -5.168, 9.179], [-6.376, -7.123, 9.181], [-3.219, -7.122, 9.196], [-6.405, -1.938, 9.204], [-3.197, 0.019, 9.231], [-6.354, 0.022, 9.239], [-3.15, -1.94, 9.234], [-6.394, -5.177, 9.248], [-4.779, -2.635, 9.942], [-7.994, -7.863, 9.941], [-4.775, -4.52, 10.009], [-4.777, -9.716, 10.035], [-4.798, -7.827, 10.048], [-7.959, -9.726, 10.094], [-1.619, -4.586, 10.133], [-1.588, -2.681, 10.129], [-2.113, -6.012, 11.977], [-4.831, -10.356, 12.152], [-4.257, -4.142, 12.174], [-6.118, -1.995, 12.202], [-6.702, -8.212, 12.208], [-4.077, -7.718, 13.115], [-3.554, -1.61, 13.311], [-8.613, -9.885, 13.314], [-1.639, -3.619, 13.363], [-6.088, -5.761, 13.422], [-3.498, -5.33, 14.622], [-8.015, -7.41, 14.611], [-0.98, -1.158, 14.647], [-6.036, -9.474, 14.631], [-5.43, -3.276, 14.679], [-4.777, -0.759, 15.904], [-7.339, -4.931, 15.933], [-3.502, -9.064, 15.879], [-2.868, -2.847, 15.946], [-5.408, -7.005, 15.921], [-7.321, -8.666, 17.183], [-6.68, -2.44, 17.202], [-2.855, -6.6, 17.194], [-2.214, -0.355, 17.196], [-4.768, -4.53, 17.219], [-6.676, -6.195, 18.496], [-6.033, 0.05, 18.478], [-2.21, -4.12, 18.506], [-4.755, -8.264, 18.466], [-4.12, -2.039, 18.48], [-6.016, -3.724, 19.777], [-8.573, -7.856, 19.776], [-1.567, -1.628, 19.759], [-4.109, -5.793, 19.772], [-6.655, -9.936, 19.744]]}, "structure_relaxed_in_r2scan": {"lattice_angstrom": [[-6.377, 0.0, 0.0], [-3.188, -10.388, 0.0], [-0.5, 4.262, 35.746]], "species": ["Ag", "Ag", "Ag", "Ag", "Ag", "Ag", "Ag", "Ag", "Ag", "Ag", "Ag", "Ag", "Ag", "Ag", "Ag", "Ga", "N", "N", "Ga", "N", "N", "Ga", "Ga", "Ga", "N", "Ga", "N", "Ga", "N", "N", "Ga", "Ga", "N", "Ga", "N", "Ga", "N", "Ga", "N", "N", "N", "N", "N", "Ga", "Ga", "Ga", "Ga", "Ga", "N", "Ga", "N", "Ga", "N", "Ga", "N", "Ga", "N", "Ga", "N", "Ga", "N", "Ga", "N", "Ga", "N", "Ga", "N", "Ga", "N", "Ga", "N", "Ga", "N", "Ga", "N", "Ga", "N", "Ga", "N", "Ga", "N", "Ga", "N", "Ga", "N", "Ga", "N", "Ga", "N", "Ga", "N", "Ga", "N", "Ga", "N", "Ga", "N", "Ga", "N", "Ga", "N", "Ga", "N", "Ga", "N", "Ga", "N", "Ga", "N", "Ga", "N", "Ga", "Ga", "Ga", "Ga", "N", "N", "N", "N", "N", "N", "Ga", "Ga", "N", "Ga", "N", "Ga", "Ga", "N", "N", "N", "Ga", "Ga", "N", "Ga", "Ga", "Ga", "N", "N", "Ga", "N", "N", "Ga", "Ag", "Ag", "Ag", "Ag", "Ag", "Ag", "Ag", "Ag", "Ag", "Ag", "Ag", "Ag", "Ag", "Ag", "Ag", "Ag", "Ag", "Ag", "Ag", "Ag", "Ag", "Ag", "Ag", "Ag", "Ag", "Ag", "Ag", "Ag", "Ag", "Ag", "Ag", "Ag", "Ag", "Ag", "Ag"], "cartesian_positions_angstrom": [[-4.816, -5.465, -14.692], [-2.287, -1.32, -14.656], [-6.804, -3.378, -14.652], [-7.416, -9.621, -14.624], [-2.967, -7.556, -14.614], [-6.729, -7.147, -13.489], [-4.209, -3.023, -13.372], [-2.313, -5.108, -13.216], [-6.098, -0.878, -13.261], [-4.785, -9.268, -13.219], [-3.533, -0.529, -12.218], [-6.117, -4.65, -12.227], [-4.286, -6.764, -12.171], [-1.642, -2.632, -12.127], [-8.478, -8.657, -12.006], [-7.977, -5.266, -10.19], [-8.005, -7.183, -10.142], [-4.773, -1.933, -10.039], [-1.628, -0.042, -10.026], [-1.597, -1.917, -10.022], [-4.783, -7.11, -9.996], [-4.811, -0.071, -9.958], [-4.784, -5.228, -9.94], [-6.411, -7.764, -9.254], [-3.152, -4.539, -9.227], [-6.367, -2.579, -9.23], [-6.416, -4.537, -9.204], [-3.196, -2.584, -9.214], [-3.226, -9.721, -9.198], [-6.39, -9.713, -9.178], [-3.187, -7.764, -9.19], [-3.173, -5.199, -7.35], [-6.39, -7.152, -7.363], [-6.394, -5.207, -7.34], [-6.38, -1.96, -7.345], [-3.19, -0.013, -7.323], [-3.186, -1.96, -7.336], [-6.393, -0.017, -7.326], [-3.186, -7.146, -7.333], [-4.783, -4.555, -6.457], [-7.981, -9.747, -6.441], [-1.596, -4.549, -6.433], [-4.789, -9.74, -6.431], [-4.793, -7.78, -6.445], [-4.785, -2.595, -6.44], [-1.594, -2.593, -6.434], [-7.971, -7.788, -6.434], [-1.595, -5.196, -4.59], [-7.97, -7.15, -4.594], [-4.782, -5.194, -4.601], [-4.785, -7.148, -4.6], [-7.972, -10.392, -4.592], [-4.783, -1.958, -4.597], [-4.783, -10.389, -4.588], [-1.594, -1.954, -4.593], [-3.188, -7.789, -3.682], [-3.188, -9.746, -3.682], [-6.377, -7.789, -3.682], [-6.377, -9.746, -3.682], [-6.377, -2.595, -3.682], [-6.377, -4.552, -3.682], [-3.188, -2.595, -3.682], [-3.188, -4.552, -3.682], [-6.377, -5.192, -1.841], [-6.377, -7.148, -1.841], [-3.188, -5.192, -1.841], [-3.188, -7.148, -1.841], [-6.377, -10.386, -1.841], [-3.188, -1.955, -1.841], [-3.188, -10.386, -1.841], [-6.377, -1.955, -1.841], [-7.971, -7.789, -0.92], [-7.971, -9.746, -0.92], [-4.783, -7.789, -0.92], [-4.783, -9.746, -0.92], [-4.783, -2.595, -0.92], [-4.783, -4.552, -0.92], [-1.594, -2.595, -0.92], [-1.594, -4.552, -0.92], [-4.783, -5.192, 0.92], [-4.783, -7.148, 0.92], [-1.594, -5.192, 0.92], [-7.971, -7.148, 0.92], [-4.783, -10.386, 0.92], [-1.594, -1.955, 0.92], [-7.971, -10.386, 0.92], [-4.783, -1.955, 0.92], [-6.377, -7.789, 1.841], [-6.377, -9.746, 1.841], [-3.188, -7.789, 1.841], [-3.188, -9.746, 1.841], [-3.188, -2.595, 1.841], [-3.188, -4.552, 1.841], [-6.377, -2.595, 1.841], [-6.377, -4.552, 1.841], [-3.188, -5.192, 3.682], [-3.188, -7.148, 3.682], [-6.377, -5.192, 3.682], [-6.377, -7.148, 3.682], [-3.188, -10.386, 3.682], [-6.377, -1.955, 3.682], [-6.377, -10.386, 3.682], [-3.188, -1.955, 3.682], [-4.783, -7.793, 4.589], [-4.782, -9.746, 4.593], [-7.971, -7.795, 4.595], [-7.971, -9.749, 4.596], [-1.594, -2.601, 4.589], [-1.593, -4.554, 4.594], [-4.781, -2.598, 4.598], [-4.784, -4.552, 4.598], [-7.965, -5.197, 6.433], [-4.788, -5.188, 6.44], [-4.781, 0.003, 6.438], [-1.592, 0.003, 6.434], [-4.785, -7.146, 6.43], [-1.59, -1.954, 6.432], [-7.974, -7.154, 6.444], [-4.776, -1.959, 6.452], [-3.181, -4.551, 7.327], [-6.372, -9.754, 7.337], [-6.37, -7.806, 7.334], [-3.202, -7.809, 7.33], [-3.189, -9.753, 7.339], [-6.385, -2.615, 7.33], [-6.383, -4.56, 7.359], [-3.168, -2.605, 7.343], [-3.184, -5.179, 9.18], [-6.372, -7.13, 9.19], [-3.218, -7.132, 9.193], [-6.397, -1.941, 9.192], [-3.197, 0.016, 9.217], [-6.363, 0.02, 9.221], [-3.142, -1.943, 9.225], [-6.389, -5.184, 9.247], [-4.771, -2.64, 9.928], [-7.994, -7.87, 9.965], [-4.769, -4.515, 9.998], [-4.781, -9.723, 10.016], [-4.795, -7.833, 10.088], [-7.965, -9.736, 10.049], [-1.614, -4.584, 10.114], [-1.578, -2.676, 10.145], [-2.055, -5.967, 11.959], [-4.842, -10.364, 12.134], [-4.274, -4.152, 12.18], [-6.146, -2.004, 12.2], [-6.694, -8.182, 12.238], [-4.059, -7.668, 12.963], [-3.583, -1.585, 13.298], [-8.631, -9.857, 13.298], [-1.672, -3.595, 13.374], [-6.089, -5.743, 13.469], [-3.508, -5.331, 14.637], [-8.039, -7.393, 14.604], [-0.991, -1.14, 14.648], [-6.037, -9.458, 14.639], [-5.421, -3.257, 14.682], [-4.78, -0.74, 15.907], [-7.341, -4.916, 15.952], [-3.506, -9.049, 15.886], [-2.873, -2.834, 15.986], [-5.414, -6.994, 15.959], [-7.327, -8.648, 17.191], [-6.673, -2.422, 17.198], [-2.848, -6.593, 17.206], [-2.206, -0.336, 17.208], [-4.769, -4.51, 17.245], [-6.675, -6.184, 18.558], [-6.026, 0.068, 18.526], [-2.196, -4.111, 18.542], [-4.746, -8.26, 18.499], [-4.116, -2.017, 18.506], [-5.997, -3.709, 19.801], [-8.566, -7.848, 19.832], [-1.56, -1.611, 19.786], [-4.09, -5.782, 19.798], [-6.642, -9.918, 19.77]]}}, {"contact_face": "(100)", "contact_strains_percent": [5.5, -6.9], "area_angstrom2": 33.1, "formula": "Ag28Ga32N32", "electron_barrier_eV": 1.29, "hole_barrier_eV": 1.86, "interface_energy_J_per_m2": 1.73, "k_mesh": [6, 6, 1], "largest_force_eV_per_angstrom": 0.054, "relaxation_settled": true, "thickest_mixed_layer_angstrom": 0.0, "contact_atoms": 28, "contact_atoms_over_3.6_angstrom_from_the_semiconductors": 20, "structure_from_the_learned_potential": {"lattice_angstrom": [[3.188, 5.194, 0.0], [-3.188, 5.194, 0.0], [-0.829, 1.324, 37.29]], "species": ["Ag", "Ag", "Ag", "Ag", "Ag", "Ag", "Ag", "Ag", "Ga", "N", "N", "Ga", "Ga", "N", "N", "Ga", "Ga", "Ga", "N", "N", "N", "N", "Ga", "Ga", "Ga", "N", "Ga", "N", "Ga", "N", "Ga", "N", "Ga", "N", "Ga", "N", "Ga", "N", "Ga", "N", "Ga", "N", "Ga", "N", "Ga", "N", "Ga", "N", "Ga", "N", "Ga", "N", "Ga", "N", "Ga", "N", "Ga", "Ga", "N", "N", "N", "N", "Ga", "Ga", "Ga", "N", "N", "Ga", "Ga", "N", "N", "Ga", "Ag", "Ag", "Ag", "Ag", "Ag", "Ag", "Ag", "Ag", "Ag", "Ag", "Ag", "Ag", "Ag", "Ag", "Ag", "Ag", "Ag", "Ag", "Ag", "Ag"], "cartesian_positions_angstrom": [[-0.687, 1.682, -14.484], [0.863, 4.148, -14.442], [-1.488, 5.54, -14.427], [0.084, 8.108, -14.426], [2.991, 5.092, -12.423], [0.405, 5.954, -12.373], [-1.26, 3.316, -12.277], [1.407, 2.406, -12.203], [1.586, 5.12, -10.081], [1.587, 3.212, -10.076], [-1.586, 3.27, -10.04], [-1.604, 5.157, -10.005], [0.004, 7.797, -9.232], [0.007, 5.843, -9.206], [-0.023, 0.648, -9.197], [-0.003, 2.601, -9.201], [0.002, 5.18, -7.33], [-0.006, 10.37, -7.33], [-0.0, 8.42, -7.357], [0.001, 3.23, -7.342], [-1.596, 5.831, -6.44], [1.592, 5.834, -6.435], [1.592, 7.792, -6.436], [-1.592, 7.789, -6.437], [1.594, 5.192, -4.588], [1.595, 3.237, -4.597], [-1.594, 5.192, -4.59], [-1.595, 3.238, -4.596], [0.0, 2.599, -3.682], [0.0, 0.642, -3.682], [0.0, 7.792, -3.682], [0.0, 5.836, -3.682], [0.0, 0.002, -1.841], [0.0, 8.433, -1.841], [0.0, 5.196, -1.841], [0.0, 3.239, -1.841], [1.594, 2.599, -0.92], [-1.594, 5.836, -0.92], [-1.594, 2.599, -0.92], [1.594, 5.836, -0.92], [-1.594, 5.196, 0.92], [-1.594, 3.239, 0.92], [1.594, 5.196, 0.92], [1.594, 3.239, 0.92], [0.0, 7.792, 1.841], [0.0, 5.836, 1.841], [0.0, 2.599, 1.841], [0.0, 0.642, 1.841], [0.0, 5.196, 3.682], [0.0, 3.239, 3.682], [0.0, 0.002, 3.682], [0.0, 8.433, 3.682], [-1.594, 2.598, 4.591], [1.593, 5.838, 4.596], [1.595, 2.598, 4.59], [-1.594, 5.837, 4.596], [-1.592, 5.2, 6.436], [1.593, 5.202, 6.436], [1.594, 3.244, 6.436], [-1.594, 3.242, 6.441], [0.001, 0.643, 7.342], [-0.001, 5.833, 7.354], [0.003, 2.593, 7.333], [-0.002, 7.784, 7.333], [-0.001, 10.408, 9.202], [-0.014, 8.455, 9.2], [0.01, 3.263, 9.208], [0.002, 5.216, 9.227], [1.591, 7.769, 10.017], [1.601, 5.882, 10.035], [-1.6, 5.83, 10.072], [-1.595, 7.736, 10.075], [-1.77, 5.14, 12.237], [1.793, 5.762, 12.261], [0.275, 3.247, 12.363], [-0.196, 7.804, 12.43], [0.046, 5.532, 14.468], [-1.531, 2.958, 14.489], [0.839, 1.592, 14.516], [2.468, 4.314, 14.544], [0.46, 3.599, 16.578], [2.049, 6.215, 16.606], [-0.341, 7.498, 16.567], [-1.927, 4.894, 16.615], [0.065, 5.558, 18.667], [-1.537, 2.948, 18.684], [2.45, 4.248, 18.674], [0.86, 1.661, 18.669], [-0.336, 7.489, 20.773], [-1.934, 4.918, 20.741], [2.05, 6.194, 20.779], [0.465, 3.598, 20.734]]}, "structure_relaxed_in_r2scan": {"lattice_angstrom": [[3.188, 5.194, 0.0], [-3.188, 5.194, 0.0], [-0.82, 1.394, 37.273]], "species": ["Ag", "Ag", "Ag", "Ag", "Ag", "Ag", "Ag", "Ag", "Ga", "N", "N", "Ga", "Ga", "N", "N", "Ga", "Ga", "Ga", "N", "N", "N", "N", "Ga", "Ga", "Ga", "N", "Ga", "N", "Ga", "N", "Ga", "N", "Ga", "N", "Ga", "N", "Ga", "N", "Ga", "N", "Ga", "N", "Ga", "N", "Ga", "N", "Ga", "N", "Ga", "N", "Ga", "N", "Ga", "N", "Ga", "N", "Ga", "Ga", "N", "N", "N", "N", "Ga", "Ga", "Ga", "N", "N", "Ga", "Ga", "N", "N", "Ga", "Ag", "Ag", "Ag", "Ag", "Ag", "Ag", "Ag", "Ag", "Ag", "Ag", "Ag", "Ag", "Ag", "Ag", "Ag", "Ag", "Ag", "Ag", "Ag", "Ag"], "cartesian_positions_angstrom": [[-0.702, 1.648, -14.475], [0.848, 4.11, -14.435], [-1.497, 5.515, -14.398], [0.066, 8.078, -14.43], [2.983, 5.073, -12.422], [0.423, 5.963, -12.395], [-1.265, 3.318, -12.287], [1.406, 2.369, -12.184], [1.594, 5.139, -10.107], [1.588, 3.231, -10.061], [-1.584, 3.3, -10.032], [-1.602, 5.178, -9.989], [0.005, 7.817, -9.23], [0.015, 5.863, -9.206], [-0.022, 0.668, -9.189], [-0.003, 2.621, -9.202], [0.006, 5.19, -7.339], [-0.006, 10.379, -7.335], [0.002, 8.432, -7.35], [0.002, 3.243, -7.336], [-1.593, 5.838, -6.443], [1.594, 5.842, -6.436], [1.594, 7.8, -6.436], [-1.591, 7.796, -6.438], [1.594, 5.193, -4.592], [1.595, 3.238, -4.596], [-1.594, 5.194, -4.595], [-1.595, 3.24, -4.594], [0.0, 2.599, -3.682], [0.0, 0.642, -3.682], [0.0, 7.792, -3.682], [0.0, 5.836, -3.682], [0.0, 0.002, -1.841], [0.0, 8.433, -1.841], [0.0, 5.196, -1.841], [0.0, 3.239, -1.841], [1.594, 2.599, -0.92], [-1.594, 5.836, -0.92], [-1.594, 2.599, -0.92], [1.594, 5.836, -0.92], [-1.594, 5.196, 0.92], [-1.594, 3.239, 0.92], [1.594, 5.196, 0.92], [1.594, 3.239, 0.92], [0.0, 7.792, 1.841], [0.0, 5.836, 1.841], [0.0, 2.599, 1.841], [0.0, 0.642, 1.841], [0.0, 5.196, 3.682], [0.0, 3.239, 3.682], [0.0, 0.002, 3.682], [0.0, 8.433, 3.682], [-1.594, 2.596, 4.596], [1.594, 5.835, 4.595], [1.594, 2.595, 4.593], [-1.594, 5.834, 4.596], [-1.594, 5.194, 6.438], [1.591, 5.198, 6.436], [1.592, 3.24, 6.438], [-1.597, 3.236, 6.445], [-0.001, 0.639, 7.338], [-0.002, 5.829, 7.348], [0.004, 2.586, 7.34], [-0.009, 7.776, 7.34], [-0.006, 10.401, 9.204], [-0.025, 8.448, 9.199], [0.012, 3.257, 9.205], [-0.003, 5.21, 9.226], [1.587, 7.762, 9.991], [1.597, 5.885, 10.025], [-1.604, 5.818, 10.061], [-1.601, 7.726, 10.115], [-1.765, 5.078, 12.225], [1.837, 5.827, 12.272], [0.343, 3.303, 12.387], [-0.197, 7.774, 12.43], [0.051, 5.54, 14.461], [-1.522, 2.964, 14.44], [0.837, 1.58, 14.49], [2.464, 4.303, 14.53], [0.456, 3.594, 16.567], [2.053, 6.228, 16.585], [-0.345, 7.501, 16.56], [-1.933, 4.886, 16.59], [0.063, 5.565, 18.648], [-1.544, 2.96, 18.673], [2.444, 4.263, 18.665], [0.858, 1.665, 18.66], [-0.342, 7.507, 20.75], [-1.936, 4.945, 20.74], [2.045, 6.222, 20.769], [0.457, 3.612, 20.722]]}}, {"contact_face": "(311)", "contact_strains_percent": [-4.9, -6.6], "area_angstrom2": 49.7, "formula": "Ag35Ga48N48", "electron_barrier_eV": 1.24, "hole_barrier_eV": 1.91, "interface_energy_J_per_m2": 1.75, "k_mesh": [4, 4, 1], "largest_force_eV_per_angstrom": 0.094, "relaxation_settled": true, "thickest_mixed_layer_angstrom": 0.0, "contact_atoms": 35, "contact_atoms_over_3.6_angstrom_from_the_semiconductors": 24, "structure_from_the_learned_potential": {"lattice_angstrom": [[3.188, 5.194, 0.0], [-6.377, 5.194, 0.0], [3.52, 0.18, 35.276]], "species": ["Ag", "Ag", "Ag", "Ag", "Ag", "Ag", "Ag", "Ag", "Ag", "N", "Ga", "Ga", "Ga", "N", "N", "N", "Ga", "N", "Ga", "N", "Ga", "Ga", "Ga", "N", "Ga", "N", "N", "N", "N", "N", "Ga", "Ga", "Ga", "Ga", "N", "Ga", "N", "Ga", "N", "Ga", "N", "Ga", "N", "Ga", "N", "Ga", "N", "Ga", "N", "Ga", "N", "Ga", "N", "Ga", "N", "Ga", "N", "Ga", "N", "Ga", "N", "Ga", "N", "Ga", "N", "Ga", "N", "Ga", "N", "Ga", "N", "Ga", "N", "Ga", "N", "Ga", "N", "Ga", "N", "Ga", "N", "Ga", "Ga", "Ga", "N", "N", "N", "N", "N", "Ga", "Ga", "N", "Ga", "Ga", "Ga", "N", "N", "Ga", "N", "Ga", "N", "N", "Ga", "N", "Ga", "Ag", "Ag", "Ag", "Ag", "Ag", "Ag", "Ag", "Ag", "Ag", "Ag", "Ag", "Ag", "Ag", "Ag", "Ag", "Ag", "Ag", "Ag", "Ag", "Ag", "Ag", "Ag", "Ag", "Ag", "Ag", "Ag"], "cartesian_positions_angstrom": [[-3.146, 8.369, -14.438], [-1.406, 3.334, -14.374], [1.55, 5.535, -14.002], [-3.213, 5.547, -13.219], [-0.537, 5.07, -12.375], [-2.673, 10.32, -12.392], [-1.376, 7.76, -12.302], [-1.575, 2.031, -11.913], [-4.958, 7.854, -12.322], [-1.58, 8.419, -10.102], [-1.6, 5.125, -10.01], [-4.778, 5.122, -10.022], [1.587, 5.147, -10.073], [-1.594, 3.228, -10.037], [1.582, 3.249, -10.11], [-3.192, 5.845, -9.225], [-0.01, 7.785, -9.195], [-0.004, 5.834, -9.177], [-3.195, 7.803, -9.261], [0.0, 0.644, -9.193], [0.021, 2.603, -9.2], [-3.19, 5.187, -7.334], [0.004, 5.176, -7.319], [-3.192, 3.236, -7.346], [-3.194, 10.366, -7.332], [-3.19, 8.414, -7.376], [0.004, 3.228, -7.341], [-1.597, 5.835, -6.441], [-4.785, 5.83, -6.443], [1.596, 5.833, -6.433], [-1.594, 2.597, -6.434], [-1.6, 7.794, -6.44], [-4.777, 7.788, -6.438], [-1.595, 5.193, -4.59], [-1.594, 3.239, -4.598], [-4.782, 5.191, -4.591], [-1.596, 8.431, -4.601], [1.595, 5.191, -4.587], [1.595, 3.236, -4.6], [-3.188, 2.599, -3.682], [0.0, 5.836, -3.682], [-3.188, 7.792, -3.682], [-3.188, 5.836, -3.682], [0.0, 2.599, -3.682], [0.0, 0.642, -3.682], [0.0, 5.196, -1.841], [0.0, 3.239, -1.841], [-3.188, 5.196, -1.841], [-3.188, 3.239, -1.841], [0.0, 0.002, -1.841], [-3.188, 8.433, -1.841], [-1.594, 2.599, -0.92], [1.594, 5.836, -0.92], [-1.594, 7.792, -0.92], [-1.594, 5.836, -0.92], [1.594, 2.599, -0.92], [-4.783, 5.836, -0.92], [1.594, 5.196, 0.92], [1.594, 3.239, 0.92], [-1.594, 5.196, 0.92], [-1.594, 3.239, 0.92], [-4.783, 5.196, 0.92], [-1.594, 8.433, 0.92], [0.0, 2.599, 1.841], [0.0, 0.642, 1.841], [-3.188, 2.599, 1.841], [0.0, 5.836, 1.841], [-3.188, 7.792, 1.841], [-3.188, 5.836, 1.841], [0.0, 0.002, 3.682], [-3.188, 8.433, 3.682], [0.0, 5.196, 3.682], [0.0, 3.239, 3.682], [-3.188, 5.196, 3.682], [-3.188, 3.239, 3.682], [1.595, 2.597, 4.589], [-4.782, 5.835, 4.6], [-1.592, 2.601, 4.593], [1.593, 5.841, 4.595], [-1.596, 7.791, 4.591], [-1.595, 5.835, 4.603], [1.596, 5.204, 6.428], [-4.779, 5.198, 6.438], [-1.597, 5.202, 6.444], [1.597, 3.247, 6.431], [-1.6, 8.435, 6.44], [-1.587, 3.244, 6.448], [0.002, 5.839, 7.352], [0.001, 0.644, 7.343], [-0.003, 7.791, 7.321], [0.02, 2.595, 7.336], [-3.19, 5.831, 7.366], [-3.199, 7.784, 7.34], [0.031, 5.227, 9.21], [-3.196, 10.407, 9.197], [-3.201, 3.256, 9.197], [0.044, 3.266, 9.207], [-3.206, 5.211, 9.237], [-3.21, 8.432, 9.204], [-1.584, 2.569, 9.954], [1.609, 5.887, 10.068], [-1.592, 5.82, 10.108], [-1.597, 7.722, 10.014], [-4.798, 5.82, 10.117], [-4.777, 7.737, 10.173], [-2.215, 9.603, 11.838], [-0.836, 4.391, 11.858], [1.945, 6.452, 12.335], [-2.716, 6.628, 12.383], [-3.118, 3.522, 13.079], [1.674, 3.54, 12.813], [-0.663, 3.158, 14.417], [-2.336, 8.464, 14.488], [1.228, 0.981, 13.903], [-0.365, 6.1, 13.974], [-2.788, 5.513, 15.165], [-4.677, 7.98, 15.983], [2.041, 5.522, 15.188], [0.181, 7.99, 16.0], [-2.244, 7.343, 17.232], [-1.943, 10.258, 16.666], [-0.63, 2.222, 17.427], [-0.389, 4.964, 16.619], [-2.69, 4.656, 18.198], [-4.577, 6.93, 18.753], [1.981, 4.632, 18.116], [0.145, 6.828, 18.668], [-2.0, 6.587, 20.4], [-1.982, 9.168, 19.313], [2.501, 6.519, 20.333], [-0.342, 4.118, 19.7]]}, "structure_relaxed_in_r2scan": {"lattice_angstrom": [[3.188, 5.194, 0.0], [-6.377, 5.194, 0.0], [3.524, 0.124, 35.274]], "species": ["Ag", "Ag", "Ag", "Ag", "Ag", "Ag", "Ag", "Ag", "Ag", "N", "Ga", "Ga", "Ga", "N", "N", "N", "Ga", "N", "Ga", "N", "Ga", "Ga", "Ga", "N", "Ga", "N", "N", "N", "N", "N", "Ga", "Ga", "Ga", "Ga", "N", "Ga", "N", "Ga", "N", "Ga", "N", "Ga", "N", "Ga", "N", "Ga", "N", "Ga", "N", "Ga", "N", "Ga", "N", "Ga", "N", "Ga", "N", "Ga", "N", "Ga", "N", "Ga", "N", "Ga", "N", "Ga", "N", "Ga", "N", "Ga", "N", "Ga", "N", "Ga", "N", "Ga", "N", "Ga", "N", "Ga", "N", "Ga", "Ga", "Ga", "N", "N", "N", "N", "N", "Ga", "Ga", "N", "Ga", "Ga", "Ga", "N", "N", "Ga", "N", "Ga", "N", "N", "Ga", "N", "Ga", "Ag", "Ag", "Ag", "Ag", "Ag", "Ag", "Ag", "Ag", "Ag", "Ag", "Ag", "Ag", "Ag", "Ag", "Ag", "Ag", "Ag", "Ag", "Ag", "Ag", "Ag", "Ag", "Ag", "Ag", "Ag", "Ag"], "cartesian_positions_angstrom": [[-3.18, 8.431, -14.421], [-1.436, 3.421, -14.369], [1.55, 5.606, -14.007], [-3.202, 5.645, -13.183], [-0.525, 5.143, -12.383], [-2.69, 10.405, -12.392], [-1.379, 7.853, -12.307], [-1.568, 2.105, -11.92], [-4.947, 7.944, -12.308], [-1.58, 8.428, -10.071], [-1.601, 5.121, -10.027], [-4.778, 5.119, -10.025], [1.593, 5.152, -10.088], [-1.598, 3.233, -9.999], [1.583, 3.261, -10.078], [-3.19, 5.847, -9.225], [-0.012, 7.785, -9.186], [-0.001, 5.833, -9.187], [-3.195, 7.806, -9.254], [0.002, 0.648, -9.195], [0.02, 2.608, -9.192], [-3.188, 5.182, -7.343], [0.005, 5.172, -7.331], [-3.192, 3.234, -7.33], [-3.192, 10.365, -7.339], [-3.19, 8.416, -7.362], [0.005, 3.228, -7.327], [-1.596, 5.831, -6.443], [-4.782, 5.828, -6.444], [1.596, 5.831, -6.436], [-1.594, 2.595, -6.431], [-1.601, 7.79, -6.437], [-4.776, 7.786, -6.435], [-1.595, 5.192, -4.594], [-1.594, 3.238, -4.592], [-4.782, 5.191, -4.594], [-1.596, 8.43, -4.595], [1.595, 5.19, -4.591], [1.596, 3.236, -4.595], [-3.188, 2.599, -3.682], [0.0, 5.836, -3.682], [-3.188, 7.792, -3.682], [-3.188, 5.836, -3.682], [0.0, 2.599, -3.682], [0.0, 0.642, -3.682], [0.0, 5.196, -1.841], [0.0, 3.239, -1.841], [-3.188, 5.196, -1.841], [-3.188, 3.239, -1.841], [0.0, 0.002, -1.841], [-3.188, 8.433, -1.841], [-1.594, 2.599, -0.92], [1.594, 5.836, -0.92], [-1.594, 7.792, -0.92], [-1.594, 5.836, -0.92], [1.594, 2.599, -0.92], [-4.783, 5.836, -0.92], [1.594, 5.196, 0.92], [1.594, 3.239, 0.92], [-1.594, 5.196, 0.92], [-1.594, 3.239, 0.92], [-4.783, 5.196, 0.92], [-1.594, 8.433, 0.92], [0.0, 2.599, 1.841], [0.0, 0.642, 1.841], [-3.188, 2.599, 1.841], [0.0, 5.836, 1.841], [-3.188, 7.792, 1.841], [-3.188, 5.836, 1.841], [0.0, 0.002, 3.682], [-3.188, 8.433, 3.682], [0.0, 5.196, 3.682], [0.0, 3.239, 3.682], [-3.188, 5.196, 3.682], [-3.188, 3.239, 3.682], [1.595, 2.595, 4.59], [-4.781, 5.835, 4.593], [-1.593, 2.599, 4.596], [1.594, 5.839, 4.59], [-1.595, 7.789, 4.594], [-1.594, 5.835, 4.597], [1.598, 5.2, 6.426], [-4.778, 5.194, 6.433], [-1.594, 5.198, 6.44], [1.6, 3.242, 6.429], [-1.598, 8.43, 6.44], [-1.587, 3.24, 6.447], [0.006, 5.838, 7.338], [0.004, 0.64, 7.33], [-0.002, 7.785, 7.331], [0.019, 2.589, 7.337], [-3.188, 5.828, 7.353], [-3.196, 7.777, 7.342], [0.035, 5.228, 9.203], [-3.192, 10.404, 9.19], [-3.2, 3.253, 9.2], [0.046, 3.265, 9.196], [-3.199, 5.209, 9.228], [-3.203, 8.429, 9.199], [-1.58, 2.575, 9.974], [1.617, 5.896, 10.042], [-1.585, 5.82, 10.082], [-1.595, 7.72, 10.045], [-4.794, 5.823, 10.09], [-4.776, 7.731, 10.152], [-2.168, 9.618, 11.852], [-0.862, 4.414, 11.87], [1.895, 6.414, 12.342], [-2.725, 6.667, 12.414], [-3.113, 3.51, 13.103], [1.664, 3.545, 12.777], [-0.661, 3.167, 14.406], [-2.344, 8.497, 14.492], [1.213, 1.004, 13.909], [-0.394, 6.107, 13.988], [-2.814, 5.527, 15.165], [-4.677, 8.007, 16.006], [2.018, 5.534, 15.175], [0.189, 8.01, 16.02], [-2.251, 7.366, 17.229], [-1.978, 10.273, 16.661], [-0.63, 2.236, 17.43], [-0.404, 4.974, 16.611], [-2.696, 4.69, 18.234], [-4.58, 6.936, 18.769], [1.962, 4.667, 18.168], [0.131, 6.842, 18.679], [-1.982, 6.615, 20.441], [-1.998, 9.179, 19.333], [2.498, 6.551, 20.353], [-0.368, 4.147, 19.763]]}}], "notes_on_the_results": {"notes": ["in cell 3 the thin contact has sheared, changed its structure or lost its order, as most atoms in its middle have left its crystal's sites, and the interface energy includes what that gained"]}, "run_times": ["structure search with the learned potential PET-MAD, 3 runs (92 to 178 atoms): 403 to 561 s each on 16 vCPUs (AMD EPYC, Intel Xeon).", "r²SCAN relaxation in our DFT code, 3 runs (92 to 178 atoms): 169 to 506 s each on 16 vCPUs (AMD EPYC, Intel Xeon).", "r²SCAN single point in our DFT code (178 atoms): 2,339 s on 16 vCPUs (Intel Xeon).", "r²SCAN single point in our DFT code, 2 runs (92 to 131 atoms): 186 to 301 s each on 16 vCPUs (Intel Xeon)."]}